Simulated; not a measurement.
{"formula": "NaTbS2", "space_group": "R-3m", "property": "Seebeck coefficient against doping and temperature", "of": {"carriers": "holes"}, "method": {"name": "Boltzmann equation at a constant relaxation time, on r²SCAN's bands with spin–orbit coupling", "program": "VASP 6.6.1 and BoltzTraP2 26.3.1", "known_error": "In our only tests with gaps over 1 eV in r²SCAN, on three oxides and TiCoSb, whose gaps reach 2.2 eV, it fell short of all 14 measured coefficients, typically by a third."}, "notes": ["The bands are VASP's, with its own PAW files, since our DFT code can't give spin–orbit coupling with the PAW files that we made to hold 4f in the core. So their gap without the coupling can differ from the ground state's.", "BoltzTraP2 interpolated the bands from 245 k-points that symmetry leaves distinct, and misses further points near the edges by about 1 meV.", "Each mass is that of one parabolic band with as many holes and the same conductivity or Seebeck coefficient.", "The values without an axis are for grains of all orientations side by side.", "While one sign of carrier conducts, the coefficient depends on how the relaxation time changes with energy, and not on its length. The second set of values has scattering in proportion to the density of states, which in doped crystals missed measurements by more, nearly always falling short, and sometimes had the wrong sign.", "Doping only moves the Fermi level in the static crystal's bands, which is crude at 10²¹ per cm³. Phonon drag and polarons are left out, and whether the crystal can be so doped or so heated isn't calculated.", "The remaining notes are on the crystal's structure and ground state.", "Tb is calculated as trivalent, with its 4f electrons held in the core, so their moment and levels are left out. Its PAW file is pslibrary's, regenerated with an added f projector that was set by agreement with VASP.", "The gap in r²SCAN is usually too narrow, but the 4f levels that are left out, above all Pr's and Tb's, can really lie inside a wide gap, and make the real one narrower still."], "caution": "The crystal's structure or ground state is in some doubt; see the notes after the results.", "values": {"net_doping_per_cm3": [1e+18, 1e+19, 1e+20, 1e+21], "seebeck_coefficient_microvolt_per_K": {"300 K": [542, 350, 196, 92], "600 K": [704, 507, 317, 153], "900 K": [771, 573, 377, 193]}, "seebeck_coefficient_with_scattering_by_density_of_states_microvolt_per_K": {"300 K": [424, 231, 72, 57], "600 K": [572, 376, 194, 96], "900 K": [664, 466, 276, 128]}, "seebeck_coefficient_by_axis_microvolt_per_K": {"a": {"300 K": [527, 334, 180, 96], "600 K": [698, 500, 313, 158], "900 K": [774, 576, 380, 200]}, "c": {"300 K": [631, 437, 258, 81], "600 K": [725, 527, 330, 139], "900 K": [764, 566, 368, 173]}}, "conductivity_over_relaxation_time_1e18_per_ohm_m_s": {"300 K": [0.025, 0.24, 2.1, 17], "600 K": [0.019, 0.19, 1.8, 17], "900 K": [0.017, 0.17, 1.7, 16]}, "conductivity_over_relaxation_time_by_axis_1e18_per_ohm_m_s": {"a": {"300 K": [0.032, 0.31, 2.5, 18], "600 K": [0.022, 0.21, 2.1, 19], "900 K": [0.02, 0.2, 1.9, 19]}, "c": {"300 K": [0.011, 0.11, 1.3, 14], "600 K": [0.013, 0.13, 1.3, 13], "900 K": [0.012, 0.12, 1.2, 12]}}, "fermi_level_below_the_valence_band_top_eV": {"300 K": [-0.09, -0.03, 0.04, 0.16], "600 K": [-0.27, -0.15, -0.02, 0.14], "900 K": [-0.47, -0.29, -0.11, 0.1]}, "conductivity_mass_in_electron_masses": {"300 K": [1.1, 1.2, 1.4, 1.7], "600 K": [1.5, 1.5, 1.6, 1.7], "900 K": [1.6, 1.6, 1.7, 1.7]}, "seebeck_mass_in_electron_masses": {"300 K": [1.5, 1.5, 2.0, 3.3], "600 K": [2.6, 2.6, 2.7, 3.1], "900 K": [2.9, 2.9, 2.9, 3.0]}, "highest_power_factor_over_relaxation_time_1e10_W_per_m_K2_s": {"300 K": 14, "600 K": 39, "900 K": 61}, "doping_at_that_power_factor_per_cm3": {"300 K": 1e+21, "600 K": 1e+21, "900 K": 1e+21}, "seebeck_coefficient_at_that_power_factor_microvolt_per_K": {"300 K": 92, "600 K": 153, "900 K": 193}, "with_a_coefficient_of_at_least_100_microvolt_per_K": {"highest_power_factor_over_relaxation_time_1e10_W_per_m_K2_s": {"300 K": 14}, "doping_at_that_power_factor_per_cm3": {"300 K": 8e+20}, "seebeck_coefficient_at_that_power_factor_microvolt_per_K": {"300 K": 100}}, "gap_of_these_bands_eV": 2.6}, "structure": {"cell": {"a": 3.99, "c": 19.867}, "sites": [["Na", "3a", 0, 0, 0], ["Tb", "3b", 0, 0, 0.5], ["S", "6c", 0, 0, 0.2431]], "relaxed_in": "r²SCAN", "starting_structure": "a calculated one from the Materials Project"}, "ground_state": {"method": "r²SCAN", "program": "our DFT code", "energy_above_hull_meV_per_atom": 0, "magnetic_order_without_4f_moments": "none"}, "notes_on_the_results": {"notes": ["The bands have a gap of 2.60 eV, against a gap of 2.66 eV without spin–orbit coupling. The 4f electrons of Tb are held in the core. That leaves out their moments, which would scatter the carriers, and their levels, which may lie in the gap and trap them.", "Within 0.3 eV of their top, the valence bands have maxima at Γ (one valley), at Γ (one valley, 0.07 eV lower) and at Γ (one valley, 0.20 eV lower).", "The highest power factor is sought among the dopings of 10¹⁷ to 10²¹ per cm³ that give the coefficient the carriers' own sign, and leave the Fermi level within 0.5 eV of the gap. At 300, 600 and 900 K it is still rising at one of those limits. At 300 K its coefficient is under 100 μV/K in size, so the carriers' own conduction of heat would leave a poor thermoelectric.", "The remaining notes are on the crystal's structure and ground state.", "Learned potentials relaxed some other structures of this formula and put them higher, and DFT didn't calculate them, so one may still be lower."]}, "run_times": {"this_property": ["VASP, r²SCAN single point, 2 runs (4 atoms): 18 s (64 k-points, light settings) and 49 s (256 k-points) on 4 vCPUs (AMD EPYC).", "VASP, r²SCAN single point with band energies (4 atoms, 108 k-points, bands at 104 k-points): 2.2 min on 4 vCPUs (AMD EPYC).", "VASP, r²SCAN+SOC single point with band energies, 3 runs (4 atoms, 108 k-points): from 3.0 min (bands at 78 k-points) to 4.7 min (bands at 149 k-points) on 16 vCPUs (AMD EPYC), summing to 11 min.", "BoltzTraP2, band interpolation and Boltzmann transport (4 atoms, 4 bands, 245 irreducible k-points): 6 s on 4 vCPUs (AMD EPYC).", "BoltzTraP2, band interpolation and search for valleys (4 atoms, 4 bands, 245 irreducible k-points): 3 s on 4 vCPUs (AMD EPYC).", "Together these used 3.2 vCPU-hours."]}}